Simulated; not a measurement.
{"title": "P₂(g) → P₂*, on InP(111)A-2×2", "sort": "adsorption of a growth species", "process": "epitaxy on InP from the vapour, or its doping, pretreatment or contamination", "equation": "P₂(g) → P₂*", "surface": "InP(111)A-2×2: one In vacancy in each 2×2 unit. It is clean. In the equation, * marks a group on the surface.", "molecules": ["diphosphorus"], "series": [{"series": "adsorption of a growth species, as the face changes (reaction: P₂(g) → P₂*; crystal: InP; cover: none)", "what_changes": "the face", "here": "(111)A-2×2"}, {"series": "adsorption of a growth species, as the reaction changes (crystal: InP; face: (111)A-2×2; cover: none)", "what_changes": "the reaction", "here": "P₂(g) → P₂*"}, {"series": "adsorption of a growth species, as the crystal changes (reaction: P₂(g) → P₂*; face: (111)A-2×2; cover: none)", "what_changes": "the crystal", "here": "InP"}], "method": {"slab": "The slab has 8 atomic layers, and was built at the bulk's r²SCAN+rVV10 lattice constants. Its lowest two layers are held, as is the underside's ending of H on three dangling bonds in four. The top's reconstruction and cover were chosen, and weren't tested against others. For this record DFT relaxed all but the 33 held atoms of the slab's 102 (In₄₅P₄₈H₉), in a periodic cell of 14.42 by 14.42 Å at 60° (1.80 nm²) that is 27.5 Å high.", "dft": "Plane-wave PAW DFT in our DFT code, with a cutoff of 510 eV (around which the plane waves fade out), a 2×2 mesh of k-points shifted from Γ by 0.5 and 0.5 of a step, Gaussian smearing of 0.02 eV and a dipole correction. Each gas is one molecule in a box, at the same cutoff. Structures were converged on r²SCAN+rVV10's own forces, to 0.03 eV/Å unless a doubt says otherwise, by our optimiser, in which a learned potential only chooses the next point. Each energy is then a single point with a search for lower electronic states, magnetic ones included. The values in HSE06-D3(BJ), rev-vdW-DF2, RPBE and ωB97M-V are such single points on r²SCAN+rVV10's structures, and not those methods' own minima or saddles. RPBE has no dispersion term, so can put a state that dispersion binds, as it does a large adsorbed molecule, far too high.", "search": "Where a state's sites or forms were searched, that was done with the potential PET-MAD (PET-MAD-S 1.6, learned from r²SCAN without spin), with D3(BJ) added. DFT relaxed the lowest few, and its lowest is given, passing over any that were seen to have split or swapped atoms. A lower form may exist."}, "known_errors": ["This sort of step hasn't been checked against measurements. Where 17 of our saddles' energies from the gas were set against experiments, mostly for small molecules on silicon and metals, r²SCAN+rVV10 was off by 0.38 eV on average (70% of their mean size), and too low in 16. On the same structures the error was 0.30 eV (55%) in rev-vdW-DF2, 0.28 eV (51%) in RPBE.", "On our structures, mostly of non-metals, VASP's single points repeated 133 of r²SCAN+rVV10's barriers to 0.008 eV on average (1% of their mean size), and 159 reaction energies to 0.012 eV (1%). A finer k-mesh moved such values by under 0.01 eV on average (under 1%), and by 0.17 eV at most.", "Energies are electronic ones, extrapolated to no smearing, with no zero-point, thermal or entropy terms and no spin–orbit coupling. They hold for this slab and coverage, and the slab's size wasn't varied for this case."], "values": [{"quantity": "adsorption energy", "definition": "The energy with the molecule in the lowest place that was found, less that of the surface and the molecule apart, so it's negative where it binds. No path from the gas was calculated.", "eV": {"r²SCAN+rVV10": -1.1, "HSE06-D3(BJ)": -1.36, "rev-vdW-DF2": -0.94, "RPBE": -0.4, "ωB97M-V": -0.75}, "agreement": "The slab's 4 methods with dispersion agree on the sign, and span 0.61 eV, or 55% of r²SCAN+rVV10's value. RPBE, without dispersion, has the same sign as r²SCAN+rVV10."}], "states": {"about": "All of these are r²SCAN+rVV10's, unless a key names another method. An atom's number is its place in the cell, and a bonded neighbour is any atom within about 1.3 times the sum of the covalent radii, which at a saddle can be a mere contact. Bader's charges are left out where their basins were doubtful, and on a slab with covalent bonds between like atoms, where their signs can mislead. Löwdin's are on another scale, and are too positive by the electrons that their orbitals miss, as their mean shows. A slab's gap and edges are those of the whole thin slab at its k-points, surface states and underside included, so they aren't the material's own. Those points omit Γ, so they can overstate even the slab's gap, and serve only to compare states. Where a molecule has no bound empty level, its LUMO is a state of its box. The dipole is the whole cell's, and is positive where its positive end is on top.", "each": [{"state": "the surface", "formula": "In₄₅P₄₈H₉", "forms_relaxed_by_dft": 1, "loewdin_charges_e": {"mean of all atoms": 0.03}, "gap_eV": {"r²SCAN+rVV10": 1.5, "HSE06-D3(BJ)": 1.88}, "band_edges_from_the_vacuum_eV": {"r²SCAN+rVV10": {"highest_filled": -4.51, "lowest_empty": -3.01}, "HSE06-D3(BJ)": {"highest_filled": -4.69, "lowest_empty": -2.81}}, "dipole_e_Å": 0.15}, {"state": "P₂ in the gas", "formula": "P₂", "bonded_neighbours_Å": {"P1": "P2 1.89", "P2": "P1 1.89"}, "loewdin_charges_e": {"P1": 0.09, "P2": 0.09, "mean of all atoms": 0.09}, "homo_lumo_gap_eV": {"r²SCAN+rVV10": 4.07, "HSE06-D3(BJ)": 4.73}}, {"state": "P₂ on the surface", "formula": "In₄₅P₅₀H₉", "forms_relaxed_by_dft": 8, "bonded_neighbours_Å": {"P103": "P104 2.04, P17 2.25", "P104": "P103 2.04, In6 2.59"}, "loewdin_charges_e": {"P103": 0.14, "P104": -0.16, "mean of all atoms": 0.03}, "gap_eV": {"r²SCAN+rVV10": 1.37, "HSE06-D3(BJ)": 1.83}, "band_edges_from_the_vacuum_eV": {"r²SCAN+rVV10": {"highest_filled": -4.85, "lowest_empty": -3.48}, "HSE06-D3(BJ)": {"highest_filled": -5.04, "lowest_empty": -3.21}}, "dipole_e_Å": -0.19, "positions_Å": "In6 13.41 6.05 18.39; P17 10.95 6.19 17.56; P103 10.54 7.45 19.38; P104 12.24 7.10 20.45"}]}, "run_times": ["relaxations with the learned potential PET-MAD and D3(BJ) (104 atoms): 82 s on 8 vCPUs (Intel Xeon).", "r²SCAN+rVV10 relaxation in our DFT code, with the learned potential PET-MAD choosing the steps, 9 runs (102 to 104 atoms): 92 to 562 s each on 16 vCPUs (AMD EPYC, Intel Xeon).", "r²SCAN+rVV10 single point in our DFT code, with a search for lower electronic states, 9 runs (102 to 104 atoms): 218 to 873 s each on 16 vCPUs (AMD EPYC 9755, Intel Xeon, Intel Xeon 6975P-C).", "rev-vdW-DF2 single point in our DFT code, with a search for lower electronic states, 2 runs (102 to 104 atoms): 157 to 242 s each on 16 vCPUs (Intel Xeon).", "RPBE single point in our DFT code, with a search for lower electronic states, 2 runs (102 to 104 atoms): 186 to 404 s each on 16 vCPUs (Intel Xeon).", "HSE06-D3(BJ) single point in our DFT code, with a search for lower electronic states, 2 runs (102 to 104 atoms): 1,422 to 1,907 s each on 16 vCPUs (Intel Xeon, Intel Xeon 6975P-C).", "a run of our DFT code that needed more memory, 2 runs (102 to 104 atoms): 1,858 to 2,441 s each on 16 vCPUs (Intel Xeon).", "ωB97M-V single point in our DFT code, with a search for lower electronic states, 2 runs (102 to 104 atoms): 92 to 101 s each on one H100.", "r²SCAN+rVV10 relaxation of a molecule in our DFT code, with the learned potential PET-MAD choosing the steps (2 atoms): 28 s on 8 vCPUs (AMD EPYC).", "r²SCAN+rVV10 single point of a molecule in our DFT code, with a search for lower electronic states (2 atoms): 30 s on 8 vCPUs (AMD EPYC).", "rev-vdW-DF2 single point of a molecule in our DFT code, with a search for lower electronic states (2 atoms): 19 s on 8 vCPUs (AMD EPYC).", "RPBE single point of a molecule in our DFT code, with a search for lower electronic states (2 atoms): 9 s on 8 vCPUs (AMD EPYC).", "HSE06-D3(BJ) single point of a molecule in our DFT code, with a search for lower electronic states (2 atoms): 15 s on 8 vCPUs (AMD EPYC).", "ωB97M-V single point of a molecule in our DFT code, with a search for lower electronic states (2 atoms): 36 s on 8 vCPUs (AMD EPYC)."]}